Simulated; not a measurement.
{"formula": "C14H11N3O2S", "space_group": "P-1", "property": "Bader charges", "method": {"name": "r²SCAN+rVV10, with Bader's analysis of the density", "program": "our DFT code", "known_error": "In our tests on over 100 crystals, our DFT code's and VASP's mean charges of an element differed by 0.01 e in the median, and by about 0.3 e at most, in perchlorates, where our DFT code's match a calculation with all the electrons."}, "notes": ["Sites are numbered by element in the order of the structure's list, and are given only where an element's atoms differ by 0.05 e or more.", "A Bader charge is not an oxidation state: in a salt it's usually smaller, and in an alloy it also counts how the atoms share the space.", "Our own script averages the atoms' charges, and gives any maximum of the density on a bond between two like atoms of a non-metal or metalloid to those atoms.", "The remaining notes are on the crystal's structure and ground state.", "In a crystal of molecules, the gap in r²SCAN+rVV10 was typically 35 to 45% narrower than by G₀W₀ in our tests."], "caution": "The crystal's structure or ground state is in some doubt; see the notes after the results.", "structure": {"cell": {"a": 3.914, "b": 8.006, "c": 20.22, "alpha": 90.14, "beta": 92.28, "gamma": 100.21}, "sites": [["C", "2i", 0.0284, 0.1156, 0.1607], ["C", "2i", 0.0719, 0.9923, 0.787], ["C", "2i", 0.1179, 0.9263, 0.9023], ["C", "2i", 0.1959, 0.3258, 0.0521], ["C", "2i", 0.2168, 0.2715, 0.4557], ["C", "2i", 0.2942, 0.4065, 0.4123], ["C", "2i", 0.2932, 0.1174, 0.4356], ["C", "2i", 0.3159, 0.1373, 0.7982], ["C", "2i", 0.3659, 0.0738, 0.9127], ["C", "2i", 0.3962, 0.3914, 0.7358], ["C", "2i", 0.4452, 0.3887, 0.3515], ["C", "2i", 0.443, 0.0994, 0.3746], ["C", "2i", 0.477, 0.7662, 0.6686], ["C", "2i", 0.4682, 0.1796, 0.8605], ["H", "2i", 0.0403, 0.0361, 0.2625], ["H", "2i", 0.097, 0.2894, 0.502], ["H", "2i", 0.0934, 0.4113, 0.0854], ["H", "2i", 0.2229, 0.2282, 0.1701], ["H", "2i", 0.2236, 0.3813, 0.003], ["H", "2i", 0.2364, 0.0072, 0.467], ["H", "2i", 0.3289, 0.7101, 0.1328], ["H", "2i", 0.3615, 0.7812, 0.7153], ["H", "2i", 0.4492, 0.3055, 0.0718], ["H", "2i", 0.4845, 0.1019, 0.9617], ["H", "2i", 0.4951, -0.0243, 0.3607], ["O", "2i", 0.0385, 0.8303, 0.957], ["O", "2i", 0.4289, 0.2299, 0.7419], ["N", "2i", 0.237, 0.5711, 0.4182], ["N", "2i", 0.3404, 0.6554, 0.3673], ["N", "2i", 0.4751, 0.5482, 0.3241], ["S", "2i", 0.2289, 0.5073, 0.7885]], "relaxed_in": "r²SCAN+rVV10", "starting_structure": "a measured one from the Crystallography Open Database"}, "values": {"mean_charges_e": {"C": 0.2, "H": 0.08, "O": -1.16, "N": -0.51, "S": 0.18}, "charges_of_unlike_sites_e": {"C1": -0.02, "C2": 0.01, "C3": 0.5, "C4": 0.47, "C5": 0.0, "C6": 0.41, "C7": -0.02, "C8": 0.38, "C9": 0.0, "C10": 0.76, "C11": 0.35, "C12": -0.03, "C13": 0.02, "C14": 0.02, "H1": 0.08, "H2": 0.12, "H3": 0.03, "H4": 0.07, "H5": 0.04, "H6": 0.06, "H7": 0.08, "H8": 0.1, "H9": 0.05, "H10": 0.09, "H11": 0.1, "N1": -0.54, "N2": -0.05, "N3": -0.94}, "mean_basin_volumes_Å3": {"C": 9.9, "H": 6.4, "O": 13.5, "N": 13.2, "S": 28.7}}, "ground_state": {"method": "r²SCAN+rVV10", "program": "our DFT code", "energy_above_hull_meV_per_atom": 314, "magnetic_order": "none"}, "notes_on_the_results": {"notes": ["The basins leave out 2% of the cell, where the density is under 0.001 electrons per bohr³.", "The remaining notes are on the crystal's structure and ground state.", "Its volume ends 8% smaller and its cell's a ends 7% shorter than in the measured structure from which it began. The calculation leaves out thermal and zero-point expansion."]}, "run_times": {"this_property": ["Our DFT code, r²SCAN+rVV10 single point with Bader charges (62 atoms, 64 k-points): 22 s on 16 vCPUs (AMD EPYC)."]}}